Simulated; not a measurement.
{"series": "surface segregation, as the crystal changes (dopant: Al; face: (001)-2×1; cover: Cl)", "what_changes": "the crystal", "about": "These values are gathered from the members' own records, and the series may have further members that aren't given here. A pair of members is compared in the methods that have both. The methods disagree on it if two put it in opposite orders, each by more than any stated margin, and it's otherwise too close to tell if one is within that margin. Signs are counted likewise. A percentage is null where the mean size is within the margin. Agreement between methods doesn't show that they're right.", "quantities": [{"quantity": "the segregation energy from a deep layer to the lowest site in the outermost layer of the atoms that it replaces, with any cover left in place, in eV", "methods_and_checks": ["Plane-wave PAW DFT on slabs in the DFT code, with no zero-point terms. The structures were relaxed with r²SCAN+rVV10, and any other method is a single point on those. This sort of step missed our check against measurements. Against 6 measured segregation enthalpies on Si(001) and Ge(001), r²SCAN+rVV10 was off by 0.29 eV on average (53% of their mean size), and too low in 4. On the same structures the error was 0.30 eV (53%) in HSE06-D3(BJ), 0.26 eV (47%) in rev-vdW-DF2, 0.28 eV (51%) in RPBE. Of 9 differences over 0.3 eV between those cases, r²SCAN+rVV10 had the right sign in 8, and was off by 0.39 eV (72%) on average. The references are all one laboratory's, from growth that may not have reached equilibrium, and no compound was checked. RPBE has no dispersion term, so can put a state that dispersion binds, as it does a large adsorbed molecule, far too high. The methods' agreement is therefore also counted without it. "], "members": [{"member": "Ge, in a cell of four dimers", "r²SCAN+rVV10": -0.85, "HSE06-D3(BJ)": -0.82, "rev-vdW-DF2": -0.8, "RPBE": -0.78}, {"member": "Si", "note": "The program warned of one of its states in HSE06-D3(BJ).", "r²SCAN+rVV10": -0.76, "HSE06-D3(BJ)": -0.74, "rev-vdW-DF2": -0.72, "RPBE": -0.75}], "agreement": {"margin": 0.03, "all methods but RPBE": {"on_each_member's_sign": {"agree": 2, "disagree": 0}, "on_each_pair's_order": {"agree": 1, "disagree": 0}}, "all methods": {"on_each_member's_sign": {"agree": 2, "disagree": 0}, "on_each_pair's_order": {"agree": 0, "disagree": 0, "too_close_to_tell": 1}}, "HSE06-D3(BJ) against r²SCAN+rVV10": {"on_each_member's_sign": {"agree": 2, "disagree": 0}, "on_each_pair's_order": {"agree": 1, "disagree": 0}, "mean_difference": 0.025, "mean_absolute_difference_as_percent_of_the_mean_size": 3.1, "mean_absolute_difference_in_changes_between_members_as_percent_of_their_mean_size": 11.1}, "rev-vdW-DF2 against r²SCAN+rVV10": {"on_each_member's_sign": {"agree": 2, "disagree": 0}, "on_each_pair's_order": {"agree": 1, "disagree": 0}, "mean_difference": 0.045, "mean_absolute_difference_as_percent_of_the_mean_size": 5.6, "mean_absolute_difference_in_changes_between_members_as_percent_of_their_mean_size": 11.1}, "RPBE against r²SCAN+rVV10": {"on_each_member's_sign": {"agree": 2, "disagree": 0}, "on_each_pair's_order": {"agree": 0, "disagree": 0, "too_close_to_tell": 1}, "mean_difference": 0.04, "mean_absolute_difference_as_percent_of_the_mean_size": 5.0, "mean_absolute_difference_in_changes_between_members_as_percent_of_their_mean_size": 66.7}}}, {"quantity": "the segregation energy from a deep layer to the lowest site in the second outermost layer of the atoms that it replaces, with any cover left in place, in eV", "methods_and_checks": ["Plane-wave PAW DFT on slabs in the DFT code, with no zero-point terms. The structures were relaxed with r²SCAN+rVV10, and any other method is a single point on those. This sort of step missed our check against measurements. Against 6 measured segregation enthalpies on Si(001) and Ge(001), r²SCAN+rVV10 was off by 0.29 eV on average (53% of their mean size), and too low in 4. On the same structures the error was 0.30 eV (53%) in HSE06-D3(BJ), 0.26 eV (47%) in rev-vdW-DF2, 0.28 eV (51%) in RPBE. Of 9 differences over 0.3 eV between those cases, r²SCAN+rVV10 had the right sign in 8, and was off by 0.39 eV (72%) on average. The references are all one laboratory's, from growth that may not have reached equilibrium, and no compound was checked. RPBE has no dispersion term, so can put a state that dispersion binds, as it does a large adsorbed molecule, far too high. The methods' agreement is therefore also counted without it. "], "members": [{"member": "Ge, in a cell of four dimers", "r²SCAN+rVV10": 0.1, "HSE06-D3(BJ)": 0.1, "rev-vdW-DF2": 0.1, "RPBE": 0.11}, {"member": "Si", "note": "The program warned of one of its states in HSE06-D3(BJ).", "r²SCAN+rVV10": 0.01, "HSE06-D3(BJ)": 0.0, "rev-vdW-DF2": 0.0, "RPBE": -0.03}], "agreement": {"margin": 0.03, "all methods but RPBE": {"on_each_member's_sign": {"agree": 1, "disagree": 0, "too_close_to_tell": 1}, "on_each_pair's_order": {"agree": 1, "disagree": 0}}, "all methods": {"on_each_member's_sign": {"agree": 1, "disagree": 0, "too_close_to_tell": 1}, "on_each_pair's_order": {"agree": 1, "disagree": 0}}, "HSE06-D3(BJ) against r²SCAN+rVV10": {"on_each_member's_sign": {"agree": 1, "disagree": 0, "too_close_to_tell": 1}, "on_each_pair's_order": {"agree": 1, "disagree": 0}, "mean_difference": -0.005, "mean_absolute_difference_as_percent_of_the_mean_size": 9.1, "mean_absolute_difference_in_changes_between_members_as_percent_of_their_mean_size": 11.1}, "rev-vdW-DF2 against r²SCAN+rVV10": {"on_each_member's_sign": {"agree": 1, "disagree": 0, "too_close_to_tell": 1}, "on_each_pair's_order": {"agree": 1, "disagree": 0}, "mean_difference": -0.005, "mean_absolute_difference_as_percent_of_the_mean_size": 9.1, "mean_absolute_difference_in_changes_between_members_as_percent_of_their_mean_size": 11.1}, "RPBE against r²SCAN+rVV10": {"on_each_member's_sign": {"agree": 1, "disagree": 0, "too_close_to_tell": 1}, "on_each_pair's_order": {"agree": 1, "disagree": 0}, "mean_difference": -0.015, "mean_absolute_difference_as_percent_of_the_mean_size": 45.5, "mean_absolute_difference_in_changes_between_members_as_percent_of_their_mean_size": 55.6}}}, {"quantity": "the segregation energy from a deep layer to a bare top site, whose covering atom goes to the gas as half a molecule, in eV", "methods_and_checks": ["Plane-wave PAW DFT on slabs in the DFT code, with no zero-point terms. The structures were relaxed with r²SCAN+rVV10, and any other method is a single point on those. This sort of step missed our check against measurements. Against 6 measured segregation enthalpies on Si(001) and Ge(001), r²SCAN+rVV10 was off by 0.29 eV on average (53% of their mean size), and too low in 4. On the same structures the error was 0.30 eV (53%) in HSE06-D3(BJ), 0.26 eV (47%) in rev-vdW-DF2, 0.28 eV (51%) in RPBE. Of 9 differences over 0.3 eV between those cases, r²SCAN+rVV10 had the right sign in 8, and was off by 0.39 eV (72%) on average. The references are all one laboratory's, from growth that may not have reached equilibrium, and no compound was checked. RPBE has no dispersion term, so can put a state that dispersion binds, as it does a large adsorbed molecule, far too high. The methods' agreement is therefore also counted without it. "], "members": [{"member": "Ge, in a cell of four dimers", "r²SCAN+rVV10": 1.84, "HSE06-D3(BJ)": 1.6, "rev-vdW-DF2": 1.87, "RPBE": 1.69}, {"member": "Si", "note": "The program warned of one of its states in HSE06-D3(BJ).", "r²SCAN+rVV10": 1.5, "HSE06-D3(BJ)": 1.29, "rev-vdW-DF2": 1.42, "RPBE": 1.12}], "agreement": {"margin": 0.03, "all methods but RPBE": {"on_each_member's_sign": {"agree": 2, "disagree": 0}, "on_each_pair's_order": {"agree": 1, "disagree": 0}}, "all methods": {"on_each_member's_sign": {"agree": 2, "disagree": 0}, "on_each_pair's_order": {"agree": 1, "disagree": 0}}, "HSE06-D3(BJ) against r²SCAN+rVV10": {"on_each_member's_sign": {"agree": 2, "disagree": 0}, "on_each_pair's_order": {"agree": 1, "disagree": 0}, "mean_difference": -0.225, "mean_absolute_difference_as_percent_of_the_mean_size": 13.5, "mean_absolute_difference_in_changes_between_members_as_percent_of_their_mean_size": 8.8}, "rev-vdW-DF2 against r²SCAN+rVV10": {"on_each_member's_sign": {"agree": 2, "disagree": 0}, "on_each_pair's_order": {"agree": 1, "disagree": 0}, "mean_difference": -0.025, "mean_absolute_difference_as_percent_of_the_mean_size": 3.3, "mean_absolute_difference_in_changes_between_members_as_percent_of_their_mean_size": 32.4}, "RPBE against r²SCAN+rVV10": {"on_each_member's_sign": {"agree": 2, "disagree": 0}, "on_each_pair's_order": {"agree": 1, "disagree": 0}, "mean_difference": -0.265, "mean_absolute_difference_as_percent_of_the_mean_size": 15.9, "mean_absolute_difference_in_changes_between_members_as_percent_of_their_mean_size": 67.6}}}]}